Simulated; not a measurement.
{"formula": "Mg3PN", "space_group": "Pnma", "property": "relaxed structure and formation energy", "method": {"name": "r²SCAN", "program": "our DFT code", "known_error": "On compounds other than oxides and halides in our tests, it missed measured formation enthalpies by 0.06 eV per atom and volumes by 1.6% on average. Its competing phases and elements may have used any of our builds. Put on one zero, their energies agreed within 0.13 meV per atom in nine of ten, but about one magnetic run in fifty ended in another state."}, "notes": ["A learned potential took the relaxation's first steps, and DFT finished it. No distortion of lower symmetry was looked for, except any that an order of spins or orbitals brings, so the crystal may be unstable against one.", "The hull is built from a list of measured and predicted phases of these elements, in the same method. Most of those were relaxed by a learned potential and then loosely by DFT, which in a few left the potential's cell as it was.", "A label such as Mg1 counts that element's sites, in the structure's order.", "The formation energy is relative to hcp Mg, black P (measured enthalpies usually start from red P or else from white P, which lies higher) and N₂ molecules.", "The gap in r²SCAN is typically 20 to 30% too narrow, by our tests."], "structure": {"cell": {"a": 5.885, "b": 8.312, "c": 5.894}, "sites": [["Mg", "4c", 0.0122, 0.25, 0.0571], ["Mg", "8d", 0.2182, 0.0297, 0.7183], ["P", "4c", 0.4798, 0.25, 0.9976], ["N", "4a", 0, 0, 0]], "relaxed_in": "r²SCAN", "before_relaxation": {"source": "a calculated one from the Alexandria database", "space_group": "Pnma", "cell": {"a": 5.823, "b": 8.246, "c": 5.844}, "sites": [["Mg", "4c", 0.0098, 0.25, 0.0562], ["Mg", "8d", 0.2179, 0.029, 0.718], ["P", "4c", 0.4805, 0.25, 0.9978], ["N", "4a", 0, 0, 0]]}}, "values": {"formation_energy_eV_per_atom": -0.893, "energy_above_hull_meV_per_atom": 0, "cohesive_energy_eV_per_atom": 3.55, "band_gap_eV": 2.05, "gap_is_direct": true, "least_direct_gap_eV": 2.05, "density_g_per_cm3": 2.72, "volume_Å3_per_atom": 14.42, "magnetic_order": "none", "dimensions_of_bonding": 3, "is_polar": false, "nearest_neighbours_Å": {"Mg–N": 2.11, "Mg–P": 2.63}, "neighbours": {"Mg1": "2 N at 2.11 Å (161° apart), 4 P (2 at 2.63 to 2.77 and 2 at 3.15 to 3.27 Å) and 8 Mg (4 at 2.97 and 4 at 3.00 Å) [MgN₂P₄ octahedron, uneven bonds, angles 80 to 101°]", "Mg2": "2 N at 2.11 Å (160° apart) and 3 P (1 at 2.63, 1 at 2.90 and 1 at 2.91 Å) [MgN₂P₃ square pyramid; 1 more P at 3.37 Å]", "P": "12 Mg at 2.63 to 3.37 Å", "N": "6 Mg at 2.11 Å"}, "lowest_mixture_of_other_formulas": [{"formula": "Mg3N2", "space_group": "Ia-3", "share_of_atoms": 0.5, "formation_energy_eV_per_atom": -0.922, "structure_is_from": "the Materials Project"}, {"formula": "Mg3P2", "space_group": "Ia-3", "share_of_atoms": 0.5, "formation_energy_eV_per_atom": -0.824, "structure_is_from": "the Materials Project"}], "energy_above_that_mixture_meV_per_atom": -21}, "notes_on_the_results": {"notes": ["Through its 4 P and 2 N, Mg1 shares faces with 4 Mg, edges with 8 Mg, and corners with 18 Mg (Mg–N/P–Mg 110 to 180°). Through its 3 P and 2 N, Mg2 shares faces with 2 Mg, edges with 8 Mg, and corners with 15 Mg (Mg–N/P–Mg 106 to 180°).", "Only estimates put some other structures of this formula higher, so one may still be lower. They rest on stored DFT results in ABINIT's r²SCAN and VASP's r²SCAN+rVV10, shifted by a fit to the scale of our DFT code's r²SCAN. Only the shift depends on structures that a learned potential relaxed. The nearest are in space groups P4/mbm and Pm-3m, and are estimated to lie about 5 and 15 meV per atom higher.", "The relaxed crystal is itself among the listed phases, one built by analogy with a form of Ca₃AsN.", "No moments survive from a start with parallel spins.", "The band gap is direct, at Γ."]}, "run_times": {"relaxation_and_ground_state": ["The learned potential PET-MAD, first guess at the structure, which DFT may not use (20 atoms): 14 s on 4 vCPUs (AMD EPYC).", "Our DFT code, r²SCAN single point, 2 runs (20 atoms): 14 s (36 k-points, spin-polarised) and 19 s (150 k-points) on 4 vCPUs (AMD EPYC).", "Our DFT code, r²SCAN relaxation (20 atoms, 36 k-points, 5 steps): 7 s on 16 vCPUs (AMD EPYC).", "Our DFT code, r²SCAN single point with band energies (20 atoms, 36 k-points, bands at 72 k-points): 11 s on 16 vCPUs (AMD EPYC).", "Our DFT code, r²SCAN single point with band energies (20 atoms, 36 k-points, bands at 4 k-points): 10 s on 4 vCPUs (AMD EPYC).", "Together these used 8.6 vCPU-minutes."]}}